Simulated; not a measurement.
{"material": "amorphous SiO₂/largely crystalline HfO₂ with an oxide layer of 50% Nb and 50% Sn", "family": "dipole layers between amorphous silica and largely crystalline hafnia", "design": {"dopant": "Sn", "codopant": "Nb", "share": 50}, "added_cations_1e14_per_cm2": {"Nb": 3.63, "Sn": 3.63}, "method": "Learned potentials made this structure. NEP89 quenched the two films, and PET-MAD relaxed them, and then, with every mass set to 25 u, melted the middle of the stack at 5000 K, held it at 3200 K for 4.5 ps, cooled it to 1400 K in 9 ps and then to 100 K, and relaxed it. r²SCAN at 500 eV (PAW, Γ point, dipole correction) then relaxed it for up to 12 steps, towards 0.12 eV/Å. Atoms tagged 0 stayed where the potentials put them, and those tagged 2 moved as one body. The undoped stacks' and crystalline oxides' values were calculated beforehand in the DFT code, with the same PAW files. A threshold shift is the vacuum step of a blank, which is the same stack with a layer of HfO₂, less this stack's.", "check_against_measurements": "This method missed its check: for six elements, differences between mean shifts were 0.32 V off, where 0.25 was allowed and predicting no change gives 0.44. That supports a large change's direction, and not its size. The other quantities are unchecked. No measured shift was compared for Nb. No measured shift was compared for Sn.", "limits": "There is no silicon channel, gate metal or fixed charge, and the layer was put at the interface by hand. The potentials have no explicit long-range electrostatics. PET-MAD's energies favour large dipoles more than r²SCAN's do, so it probably exaggerates differences between layers. The slab's free faces can set its gap. The melt's height is fixed by an assumed volume for each oxide, which the added thickness mostly repeats.", "note": "This is one small glass. Its step scatters from glass to glass by 0.6 to 1.2 V, depending on the layer, so only the mean of many is a prediction. A state's shares are as the DFT code divides it among the atoms, and another division would give other shares.", "zero_of_the_shifts": "The blank only adds HfO₂ to HfO₂, which should shift nothing, yet its vacuum step lies 0.26 ± 0.05 V from that of the stack with no layer, for an unknown cause. So the zero of these shifts is unsure by about that much, and those from the blank were mostly more negative than the measured ones. This layer's mean shift is negative from the blank and positive from the stack with no layer, so the calculation doesn't show which way it moves a threshold.", "threshold_shift_of_all_cells_V": {"mean": -0.095, "standard_error": 0.073, "cells": 119, "mean_from_the_stack_with_no_layer": 0.182}, "r2SCAN": {"vacuum_step_hafnia_less_silica_eV": -0.798, "slab_gap_eV": 2.541, "highest_filled_state_shares": {"Si": 0.0, "O": 0.95, "Hf": 0.05, "Nb": 0.0, "Sn": 0.0}, "lowest_empty_state_shares": {"Si": 0.02, "O": 0.51, "Hf": 0.02, "Nb": 0.18, "Sn": 0.26}, "threshold_shift_V": -0.574, "largest_force_left_eV_per_angstrom": 0.115, "dopants": {"Nb": {"effective_coordination_number": 4.65, "oxygen_bond_angstrom": 1.939, "share_of_its_oxygens_on_Si": 0.27, "share_of_its_oxygens_on_Hf": 0.64}, "Sn": {"effective_coordination_number": 5.14, "oxygen_bond_angstrom": 2.039, "share_of_its_oxygens_on_Si": 0.5, "share_of_its_oxygens_on_Hf": 0.45}}, "Si_O_Si_bridges": 40, "oxygens_on_one_Si": 16, "O_O_bonds": 0}, "structure_from_the_learned_potentials": {"cell_angstrom": [10.5, 10.5, 30.0], "elements": "Si Si Si O Si O Si O O O O Si Si Si Si O O Si O Si Si O O Si O Si O O Si O O Si O Si O Si Si O Si Si Si O O O O O O O O Si O O O O Si O O O O O O O O O O O O O O O O O O Hf Hf O O O O O O O O O Hf O O O O O O O O Hf O O O Hf O Hf O O Hf O Hf Hf Hf O O O Hf O O Hf Hf O O Hf O O Hf Hf O O O Hf Hf O O Hf Hf O Hf O O O O Hf Hf O O Hf O O O Nb Nb Sn O Sn O O O O O O O Nb O O O O O O Sn Nb O O Sn O", "tags": "10111100011101110101110110100110100001000111000001010100100100000101011121111211211122212221211122121122112222222211222211212111121121211212122111111111111111111111111111", "positions_angstrom": [[2.936, 7.476, 13.309], [4.583, 10.281, 6.414], [4.329, 7.305, 10.735], [0.796, 1.862, 11.44], [0.146, 8.671, 12.122], [8.189, 4.062, 10.419], [7.96, 3.932, 8.799], [3.571, 0.845, 5.656], [2.392, 4.998, 7.918], [0.033, 5.494, 14.829], [5.684, 6.781, 9.982], [6.606, 6.952, 13.536], [2.43, 1.911, 6.173], [2.397, 1.468, 11.489], [4.829, 2.557, 10.836], [2.844, 0.768, 10.078], [4.439, 0.126, 8.017], [9.704, 4.228, 14.243], [9.932, 1.533, 7.672], [8.336, 5.279, 11.522], [9.844, 1.091, 11.518], [3.969, 6.813, 12.267], [4.771, 2.489, 9.194], [0.797, 2.042, 15.441], [5.96, 3.437, 11.59], [3.667, 1.329, 8.818], [3.106, 6.606, 9.97], [2.744, 3.464, 5.744], [8.448, 7.494, 6.97], [9.547, 7.905, 13.017], [2.969, 0.503, 12.645], [3.612, 7.319, 6.701], [2.671, 6.464, 14.551], [7.721, 10.218, 6.232], [0.664, 5.128, 6.052], [2.115, 6.365, 8.749], [6.062, 6.389, 8.439], [8.479, 4.014, 15.345], [2.249, 4.91, 6.293], [8.604, 1.15, 8.526], [9.87, 1.815, 6.068], [3.345, 2.833, 11.448], [0.04, 8.451, 10.529], [8.91, 6.466, 10.59], [9.361, 3.34, 5.731], [0.924, 1.578, 5.603], [7.606, 2.42, 8.341], [9.434, 7.773, 8.248], [8.337, 8.736, 5.93], [9.97, 7.22, 9.656], [4.711, 6.505, 7.579], [5.476, 1.116, 11.432], [7.852, 10.403, 7.845], [8.575, 1.747, 12.399], [9.651, 4.77, 6.474], [9.295, 4.494, 8.047], [0.651, 6.191, 9.35], [6.132, 10.405, 5.887], [3.072, 6.178, 5.644], [7.758, 6.833, 14.793], [4.128, 8.732, 6.114], [7.008, 7.414, 7.664], [8.808, 6.131, 6.14], [6.715, 4.896, 8.429], [2.352, 7.602, 7.71], [10.293, 10.24, 12.285], [8.712, 0.802, 5.489], [1.564, 8.048, 12.642], [2.51, 1.845, 7.8], [9.127, 0.9, 10.055], [7.111, 5.972, 12.318], [9.206, 4.591, 12.731], [8.632, 1.705, 24.438], [3.251, 6.903, 20.427], [9.056, 10.42, 20.227], [3.923, 8.801, 20.791], [4.606, 5.155, 20.814], [8.602, 3.456, 22.483], [1.908, 8.004, 19.38], [9.578, 8.551, 20.829], [0.948, 8.691, 24.511], [1.345, 0.018, 20.207], [3.477, 1.297, 18.969], [2.068, 5.195, 20.37], [4.757, 5.193, 22.968], [8.636, 8.697, 24.447], [8.6, 10.444, 22.491], [2.042, 9.787, 17.629], [5.877, 3.446, 22.671], [3.387, 1.697, 24.45], [8.605, 6.955, 22.482], [7.73, 2.273, 18.933], [0.632, 6.949, 22.682], [3.446, 3.453, 20.292], [9.722, 3.863, 18.562], [7.144, 7.277, 18.98], [3.388, 8.688, 24.438], [7.346, 6.946, 24.064], [9.705, 1.756, 20.847], [10.012, 5.201, 22.969], [2.128, 5.826, 17.308], [3.841, 8.024, 16.521], [7.341, 3.451, 24.064], [3.353, 6.926, 22.49], [8.708, 6.811, 20.21], [5.738, 1.113, 19.253], [10.012, 8.696, 22.981], [3.347, 10.45, 22.493], [3.348, 3.437, 22.484], [3.386, 5.184, 24.444], [10.013, 1.698, 22.976], [0.946, 1.699, 24.506], [0.943, 5.199, 24.502], [7.344, 10.448, 24.072], [6.007, 0.527, 15.807], [7.12, 4.272, 17.391], [0.625, 3.448, 22.685], [2.097, 10.444, 24.081], [6.197, 8.694, 24.495], [0.626, 10.446, 22.698], [8.755, 3.473, 20.332], [5.917, 5.323, 18.924], [6.191, 5.197, 24.493], [4.51, 6.829, 18.922], [8.633, 5.205, 24.435], [0.888, 4.995, 18.781], [3.59, 2.599, 17.223], [7.785, 1.427, 16.15], [4.87, 1.968, 20.868], [2.096, 6.94, 24.075], [2.558, 9.777, 15.673], [10.078, 6.741, 18.618], [4.756, 1.698, 22.974], [9.915, 5.174, 20.774], [6.194, 1.704, 24.497], [7.15, 10.435, 19.978], [6.349, 3.087, 14.272], [4.764, 8.692, 22.971], [5.715, 8.203, 17.757], [5.872, 10.447, 22.687], [0.109, 2.886, 14.206], [2.096, 3.444, 24.072], [5.878, 6.943, 22.673], [7.406, 5.026, 20.239], [3.914, 0.633, 15.86], [6.74, 2.112, 12.786], [2.86, 9.979, 19.553], [0.442, 8.516, 18.05], [10.217, 2.208, 16.66], [9.699, 7.254, 14.84], [2.142, 2.76, 15.905], [5.543, 1.783, 17.322], [4.947, 9.818, 18.597], [6.173, 8.413, 13.06], [6.004, 0.534, 13.735], [5.478, 6.039, 14.328], [4.346, 8.916, 10.843], [3.572, 6.163, 16.206], [1.103, 0.49, 15.099], [4.729, 3.695, 18.753], [4.342, 4.288, 16.125], [2.165, 3.407, 18.616], [3.565, 8.848, 13.983], [0.424, 8.252, 16.01], [4.728, 9.872, 12.535], [8.492, 2.785, 17.157], [5.633, 6.234, 16.925], [9.588, 9.854, 18.409], [6.391, 4.766, 15.576], [6.54, 9.26, 16.313]]}, "structure_after_r2SCAN": {"cell_angstrom": [10.5, 10.5, 30.0], "elements": "Si Si Si O Si O Si O O O O Si Si Si Si O O Si O Si Si O O Si O Si O O Si O O Si O Si O Si Si O Si Si Si O O O O O O O O Si O O O O Si O O O O O O O O O O O O O O O O O O Hf Hf O O O O O O O O O Hf O O O O O O O O Hf O O O Hf O Hf O O Hf O Hf Hf Hf O O O Hf O O Hf Hf O O Hf O O Hf Hf O O O Hf Hf O O Hf Hf O Hf O O O O Hf Hf O O Hf O O O Nb Nb Sn O Sn O O O O O O O Nb O O O O O O Sn Nb O O Sn O", "tags": "10111100011101110101110110100110100001000111000001010100100100000101011121111211211122212221211122121122112222222211222211212111121121211212122111111111111111111111111111", "positions_angstrom": [[2.981, 7.509, 13.277], [4.583, 10.281, 6.414], [4.343, 7.317, 10.713], [0.82, 1.867, 11.432], [0.187, 8.687, 12.096], [8.212, 4.067, 10.41], [7.96, 3.932, 8.799], [3.571, 0.845, 5.656], [2.392, 4.998, 7.918], [0.092, 5.536, 14.786], [5.696, 6.781, 9.975], [6.664, 6.984, 13.492], [2.43, 1.911, 6.173], [2.417, 1.473, 11.493], [4.844, 2.56, 10.83], [2.856, 0.768, 10.079], [4.439, 0.126, 8.017], [9.788, 4.264, 14.186], [9.932, 1.533, 7.672], [8.38, 5.29, 11.499], [9.866, 1.104, 11.505], [3.997, 6.822, 12.238], [4.771, 2.489, 9.194], [0.878, 2.082, 15.37], [5.984, 3.439, 11.567], [3.667, 1.329, 8.818], [3.114, 6.615, 9.959], [2.744, 3.464, 5.744], [8.448, 7.494, 6.97], [9.605, 7.894, 12.98], [3.018, 0.503, 12.629], [3.612, 7.319, 6.701], [2.714, 6.513, 14.519], [7.721, 10.218, 6.232], [0.664, 5.128, 6.052], [2.115, 6.365, 8.749], [6.062, 6.389, 8.439], [8.552, 4.036, 15.272], [2.249, 4.91, 6.293], [8.604, 1.15, 8.526], [9.87, 1.815, 6.068], [3.368, 2.831, 11.452], [0.08, 8.455, 10.505], [8.905, 6.489, 10.559], [9.361, 3.34, 5.731], [0.924, 1.578, 5.603], [7.606, 2.42, 8.341], [9.434, 7.773, 8.248], [8.337, 8.736, 5.93], [9.984, 7.231, 9.648], [4.711, 6.505, 7.579], [5.513, 1.122, 11.414], [7.852, 10.403, 7.845], [8.612, 1.773, 12.387], [9.651, 4.77, 6.474], [9.295, 4.494, 8.047], [0.654, 6.189, 9.347], [6.132, 10.405, 5.887], [3.072, 6.178, 5.644], [7.809, 6.878, 14.755], [4.128, 8.732, 6.114], [7.008, 7.414, 7.664], [8.808, 6.131, 6.14], [6.715, 4.896, 8.429], [2.352, 7.602, 7.71], [10.309, 10.246, 12.26], [8.712, 0.802, 5.489], [1.621, 8.106, 12.614], [2.51, 1.845, 7.8], [9.138, 0.902, 10.048], [7.159, 5.963, 12.308], [9.293, 4.622, 12.675], [8.735, 1.792, 24.345], [3.331, 6.979, 20.34], [9.182, 10.502, 20.134], [3.994, 8.877, 20.692], [4.71, 5.239, 20.724], [8.705, 3.543, 22.391], [1.996, 8.049, 19.28], [9.677, 8.625, 20.728], [1.05, 8.778, 24.419], [1.367, 0.034, 20.086], [3.551, 1.368, 18.928], [2.17, 5.262, 20.294], [4.859, 5.28, 22.875], [8.738, 8.784, 24.355], [8.702, 10.532, 22.399], [2.12, 9.852, 17.55], [5.979, 3.534, 22.579], [3.489, 1.785, 24.357], [8.708, 7.042, 22.39], [7.808, 2.35, 18.862], [0.735, 7.037, 22.59], [3.539, 3.531, 20.212], [9.808, 3.919, 18.468], [7.223, 7.351, 18.908], [3.49, 8.776, 24.345], [7.449, 7.034, 23.971], [9.82, 1.847, 20.752], [10.115, 5.288, 22.876], [2.222, 5.879, 17.267], [3.928, 8.078, 16.456], [7.443, 3.538, 23.971], [3.456, 7.014, 22.397], [8.794, 6.889, 20.124], [5.848, 1.175, 19.191], [10.115, 8.783, 22.888], [3.449, 10.537, 22.4], [3.45, 3.525, 22.391], [3.488, 5.271, 24.351], [10.116, 1.786, 22.883], [1.048, 1.786, 24.414], [1.046, 5.286, 24.409], [7.446, 10.536, 23.979], [6.096, 0.574, 15.768], [7.201, 4.332, 17.322], [0.727, 3.536, 22.593], [2.2, 10.532, 23.989], [6.3, 8.781, 24.403], [0.728, 10.533, 22.605], [8.849, 3.549, 20.247], [6.0, 5.391, 18.865], [6.294, 5.285, 24.4], [4.596, 6.903, 18.84], [8.736, 5.292, 24.342], [0.968, 5.058, 18.73], [3.664, 2.655, 17.16], [7.866, 1.468, 16.1], [4.988, 2.054, 20.782], [2.198, 7.028, 23.982], [2.642, 9.828, 15.602], [10.15, 6.81, 18.516], [4.858, 1.785, 22.881], [10.024, 5.249, 20.664], [6.296, 1.791, 24.404], [7.273, 10.511, 19.902], [6.387, 3.116, 14.246], [4.866, 8.78, 22.878], [5.787, 8.271, 17.702], [5.974, 10.535, 22.595], [0.206, 2.934, 14.135], [2.199, 3.532, 23.98], [5.981, 7.03, 22.58], [7.51, 5.102, 20.154], [3.996, 0.672, 15.8], [6.776, 2.131, 12.768], [2.925, 10.059, 19.474], [0.523, 8.581, 17.977], [10.302, 2.25, 16.586], [9.75, 7.289, 14.816], [2.228, 2.792, 15.832], [5.614, 1.837, 17.268], [5.034, 9.89, 18.529], [6.233, 8.432, 12.974], [6.068, 0.546, 13.691], [5.526, 6.081, 14.281], [4.372, 8.928, 10.806], [3.654, 6.212, 16.155], [1.182, 0.532, 15.024], [4.807, 3.769, 18.672], [4.415, 4.337, 16.053], [2.235, 3.463, 18.554], [3.648, 8.869, 13.931], [0.487, 8.305, 15.949], [4.782, 9.886, 12.483], [8.582, 2.847, 17.086], [5.714, 6.285, 16.854], [9.656, 9.911, 18.3], [6.45, 4.815, 15.523], [6.619, 9.308, 16.243]]}, "run_times": ["melt and quench of 2 cells with the learned potential PET-MAD, 64 runs (170 atoms): 2,131 to 8,545 s each on 4 vCPUs (AMD EPYC, Intel Xeon).", "r²SCAN relaxation, 128 runs (170 atoms): 104 to 881 s each on 16 vCPUs (AMD EPYC, Intel Xeon).", "HSE06 single point, 3 runs (170 atoms): 659 to 1,040 s each on 16 vCPUs (AMD EPYC, Intel Xeon)."]}